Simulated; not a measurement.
{"formula": "Ag2ScInS4", "space_group": "I-4", "property": "elastic stiffness", "method": {"name": "r²SCAN, from the stresses under strains of about 1% with the atoms relaxed, at 0 K", "program": "dft", "known_error": "In our tests of r²SCAN on semiconductors and insulators without moments, the bulk modulus was typically 6% from the measured one (167 crystals), and the shear modulus 4%, mostly too high (57)."}, "notes": ["The constants are the independent ones, in Voigt's notation, with x along a and y in the plane of a and b.", "The first three moduli are a polycrystal's, as Hill's means of Reuss's and Voigt's bounds, and they give the sound speeds and the Debye temperature. The hydrostatic bulk modulus is a single crystal's, in the limit of zero pressure. The minimum conductivity is Cahill's estimate of what vibrations alone would carry in the same solid fully disordered, at high temperature, and isn't the crystal's.", "An elastically stable crystal can still have unstable vibrations.", "The remaining notes are on the crystal's structure and ground state.", "r²SCAN puts Cu's and Ag's filled d levels too high, so such a compound's gap is typically 0.6 to 1.1 eV too narrow, and can close."], "values": {"bulk_modulus_GPa": 59.1, "shear_modulus_GPa": 11.7, "young_modulus_GPa": 33.0, "poisson_ratio": 0.41, "elastically_stable": true, "elastic_constants_GPa": {"C11": 67.7, "C12": 53.7, "C13": 54.7, "C33": 70.3, "C44": 15.8, "C66": 17.9, "C16": -0.2}, "density_g_per_cm3": 4.29, "hydrostatic_bulk_modulus_GPa": 59.1, "bulk_modulus_bounds_GPa": [59.1, 59.1], "shear_modulus_bounds_GPa": [10.7, 12.7], "universal_anisotropy_index": 0.93, "bulk_over_shear_modulus": 5.03, "young_moduli_along_x_y_z_GPa": [20.2, 20.2, 21.0], "linear_compressibilities_along_x_y_z_per_TPa": [6.12, 6.12, 4.71], "longitudinal_sound_speed_km_per_s": 4.18, "transverse_sound_speed_km_per_s": 1.66, "mean_sound_speed_km_per_s": 1.88, "debye_temperature_K": 193, "minimum_lattice_thermal_conductivity_W_per_m_K": 0.5}, "structure": {"cell": {"a": 5.837, "c": 11.459}, "sites": [["Ag", "2a", 0, 0, 0], ["Ag", "2c", 0, 0.5, 0.25], ["Sc", "2b", 0, 0, 0.5], ["In", "2d", 0, 0.5, 0.75], ["S", "8g", 0.2352, 0.2489, 0.6241]], "relaxed_in": "r²SCAN", "starting_structure": "a calculated one from the Alexandria database"}, "ground_state": {"method": "r²SCAN", "program": "dft", "energy_above_hull_meV_per_atom": 75, "magnetic_order": "none"}, "run_times": {"this_property": ["r²SCAN relaxation in a fixed cell for the elastic constants, 4 runs (8 atoms, 5×5×5 k-mesh): from 14 s (4 steps) to 23 s (6 steps) on 16 vCPUs (AMD EPYC), summing to 72 s.", "r²SCAN relaxation in a fixed cell for the elastic constants (8 atoms, 5×5×5 k-mesh, 1 step): 13 s on 4 vCPUs (AMD EPYC).", "Together these used 20 vCPU-minutes."]}}